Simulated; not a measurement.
{"formula": "VNi5", "space_group": "Cmmm", "property": "magnetic moments under pressure", "method": {"name": "r²SCAN, from cells of slightly less and more volume with the shape and atoms relaxed, at 0 K", "program": "dft", "known_error": "In our tests of r²SCAN on three strongly magnetic metals, the net moment's fall with pressure was within 12% of the measured one in two of them, but three times too small in YFe₂, and in 29 crystals whose d ln m/d ln V was 1 or more, another meta-GGA found no magnetic order in half, and typically differed by a factor of two in the rest."}, "caution": "Some of these results are doubtful; see the notes after them.", "values": {"log_moment_slope_with_log_volume": null, "hydrostatic_bulk_modulus_GPa": 229}, "structure": {"cell": {"a": 3.492, "b": 10.427, "c": 3.529}, "sites": [["V", "2a", 0, 0, 0], ["Ni", "2c", 0.5, 0, 0.5], ["Ni", "4i", 0, 0.337, 0], ["Ni", "4j", 0, 0.1669, 0.5]], "relaxed_in": "r²SCAN", "starting_structure": "a calculated one from the Alexandria database"}, "ground_state": {"method": "r²SCAN", "program": "dft", "energy_above_hull_meV_per_atom": 23, "magnetic_order": "ferromagnetic", "kind_of_order_is_decided_in_this_method": false}, "notes_on_the_results": {"notes": ["With 2% less and more volume (steps of 0.02 in ln V), and the shape and atoms relaxed, in the same magnetic order, the pressure changes by +4.86 and −4.30 GPa, which is a bulk modulus of 229 GPa. Each 1% of volume changes a by 0.26%, b by 0.42% and c by 0.32%.", "The integral of the spin density's size, which is 0.12 μB per atom, changes by −36.44% when squeezed and by +64.91% when stretched. Those make no single slope, as where the spin state changes. The squeezed side alone gives a d ln m/d ln V of 18.22 and the stretched side 32.45, and neither counts as a result.", "The remaining notes are on the crystal's structure and ground state.", "The magnetic order is undecided, since the lowest states are too close to rank with confidence. DFT often gives a metal weak moments that the real one lacks, so this one's may not be real."]}, "run_times": {"this_property": ["r²SCAN relaxation in a fixed cell, 6 runs (6 atoms, 1,344 k-points, spin-polarised): from 15 s (3 steps) to 56 s (2 steps) on 16 vCPUs, summing to 3.1 min."]}}